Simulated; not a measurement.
{"formula": "In7GaP8", "space_group": "F-43m", "property": "point defect", "of": {"defect": "interstitial H"}, "method": {"name": "r²SCAN+rVV10 supercell at one k-point, searched from several starting structures in PBEsol, corrected for its size, and set against HSE06's band edges", "program": "VASP 6.6.1, with our DFT code for the band edges and the permittivity, and pydefect 0.10.1 for the correction", "known_error": "Hydrogen's levels were 0.07 eV from measured ones on average in eight semiconductors; formation energies were 0.5 eV off for Schottky and Frenkel pairs, nearly all in halides, and a like calculation of neutral oxygen vacancies was 0.8 eV off."}, "notes": ["Charges from +1 to −1 were calculated, in a supercell of 64 atoms whose images lie 11.7 Å apart. There, at one mean-value k-point, away from Γ, VASP relaxed 13 defect structures with PBEsol, and then, with r²SCAN+rVV10, the best at each charge that the defect held. A relaxation stops, often at its first step in the second functional, once it is predicted to gain under 4 meV more in the first or 8 meV in the second, and that gain is counted. One that runs out of steps may have up to 50 meV left. The size correction (after Kumagai and Oba) uses a static permittivity of 12.5.", "H₂ is taken as no richer than at 1000 K and 1 bar, and all else is at 0 K.", "Only its likeliest places were calculated, so a lower one may have been missed. Only the nearest neighbours are listed, so longer bonds may be left out."], "caution": "Some of these results are doubtful; see the notes after them.", "values": {"host_band_gap_eV": 1.41, "stable_charges": [1, -1], "transition_levels": [{"charges": "+1/-1", "above_valence_band_eV": 1.18, "below_conduction_band_eV": 0.23}], "formation_energy_with_fermi_level_at_valence_band_top_eV": {"+1": 0.78, "-1": 3.14}, "formation_energy_with_fermi_level_in_mid_gap_eV": 1.48, "growth_for_these_energies": {"favours_the_defect": "most", "chemical_potentials_from_elements_at_0_K_eV": {"H": -0.71}, "in_equilibrium_with": ["H₂ gas at 1000 K and 1 bar"]}}, "structure": {"cell": {"a": 11.661}, "sites": [["In", "4a", 0, 0, 0], ["In", "24g", 0.0004, 0.25, 0.25], ["Ga", "4b", 0.5, 0.5, 0.5], ["P", "16e", 0.3804, 0.3804, 0.3804], ["P", "16e", 0.875, 0.875, 0.875]], "relaxed_in": "r²SCAN+rVV10", "starting_structure": "an ordered model of a disordered alloy, made by putting other elements into a structure from the Materials Project or the Crystallography Open Database and relaxing it with the learned potential PET-OMat"}, "ground_state": {"method": "r²SCAN+rVV10", "program": "our DFT code", "energy_above_hull_meV_per_atom": 14, "magnetic_order": "none"}, "notes_on_the_results": {"notes": ["Aligned by the mean electrostatic potential, HSE06's valence-band top lies 0.23 eV below r²SCAN+rVV10's, and its conduction-band bottom 0.16 eV above r²SCAN+rVV10's, whose gap is 1.02 eV with the supercell's settings. Unless it is said below, a deep level stays put while those edges move, so its depth changes by that edge's shift.", "The level (+1/−1) takes more than one electron at once (negative U), and there the charge 0 lies 0.18 eV higher with its electron self-trapped (and its self-interaction taken out).", "At a charge of +1, it has 1 P at 1.40 Å. At a charge of −1, it has 3 In at 2.17 Å.", "These further numbers aren't settled. The distortion that traps the electron costs 0.38 eV, so that its light would peak at 0.97 eV.", "With the Fermi level at the valence-band top, the formation energy is 2.13 eV at a charge of 0. By these runs that charge is never stable.", "The remaining notes are on the crystal's structure and ground state.", "At its size, the gap in r²SCAN+rVV10 is typically 20 to 40% too narrow, by our tests, and can be under half the real one."]}, "run_times": {"this_property": ["Our DFT code, r²SCAN single point, 2 runs (16 atoms): 5 s (3×3×3 k-mesh) and 8 s (5×5×5 k-mesh) on 4 vCPUs (AMD EPYC).", "Our DFT code, r²SCAN single point with band energies, 3 runs (16 atoms): from 6 s (3×3×3 k-mesh, bands at 2 k-points) to 12 s (3×3×3 k-mesh, bands at 22 k-points) on 4 vCPUs (AMD EPYC), summing to 28 s.", "Our DFT code, HSE06 single point (16 atoms, 4×4×4 k-mesh): 46 s on 16 vCPUs (AMD EPYC).", "Our DFT code, r²SCAN DFPT Γ-point phonons, permittivity and Born charges with their ground state (16 atoms, 4×4×4 k-mesh, 6×6×6 k-mesh for the density and further k-points of its own for the field's response): 83 s on 16 vCPUs (AMD EPYC).", "pydefect, finite-size charge corrections, 16 runs: 2 to 3 s each on 4 vCPUs (AMD EPYC), summing to 33 s.", "Its runs, timed or not, include those on the perfect crystal, and any on an element, but not those behind its hull of competing phases."]}}